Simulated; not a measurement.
{"formula": "Rb3Ag2CeCl9", "space_group": "P-3m1", "property": "refractive index and optical absorption", "method": {"name": "r²SCAN+rVV10 by independent particles, moved to HSE06's gap, without excitons, local fields, phonons or spin–orbit coupling", "program": "dft", "known_error": "In our tests on 54 crystals with direct gaps over 1.2 eV, it missed the refractive index measured below the gap by 3% on average, while Abbe numbers were about a quarter too high, and absorption near the edge was often only half the measured."}, "notes": ["The onsets share the error of HSE06's gap. In our three tests on gaps that end in an empty f level, HSE06 without spin–orbit coupling lay 0 to 1.1 eV above the measured optical gap.", "The remaining notes are on the crystal's structure and ground state.", "r²SCAN+rVV10 puts Cu's and Ag's filled d levels too high, so such a compound's gap is typically 1 to 2 eV too narrow, and can close."], "caution": "Some of these results are doubtful; see the notes after them.", "values": {"refractive_index_at_long_wavelengths": 2.29, "electronic_permittivity": 5.27, "refractive_index_at_589_nm": 1.29, "refractive_index_at_589_nm_by_polarisation": {"across c": 1.28, "along c": 1.33}, "birefringence_at_long_wavelengths": 0.133, "birefringence_at_589_nm": 0.051, "abbe_number": null, "onset_of_direct_absorption_at_1_per_μm_eV": 1.33, "onset_above_band_gap_eV": 0.34, "onset_of_direct_absorption_at_10_per_μm_eV": 1.44, "direct_absorption_at_589_nm_per_μm": 11, "efficiency_of_an_ideal_solar_cell_0.5_μm_thick_by_direct_absorption_percent": 22.3}, "structure": {"cell": {"a": 7.408, "c": 9.318}, "sites": [["Rb", "1a", 0, 0, 0], ["Rb", "2d", "1/3", "2/3", 0.2732], ["Ag", "2d", "1/3", "2/3", 0.8436], ["Ce", "1b", 0, 0, 0.5], ["Cl", "3e", 0.5, 0, 0], ["Cl", "6i", 0.1665, 0.8335, 0.6653]], "relaxed_in": "r²SCAN+rVV10", "starting_structure": "a calculated one from the Alexandria database"}, "ground_state": {"method": "r²SCAN+rVV10", "program": "dft", "energy_above_hull_meV_per_atom": 38, "magnetic_order": "none"}, "notes_on_the_results": {"notes": ["Every transition is moved up by 0.88 eV, which makes the least direct gap 1.06 eV, as in HSE06. The band gap in HSE06 is 0.99 eV, and without phonons nothing is absorbed between the two.", "The transition across r²SCAN+rVV10's least direct gap, at Γ, is forbidden or nearly so: its Kane energy 2|p|²/m is under 0.01 eV. No transition at that point up to 3.0 eV higher has a mean Kane energy of 1 eV.", "The polarisations' onsets lie close together: their spread, from where one reaches 1 per μm to where all do, is 0.02 eV.", "Up to 8 eV, the mean ε₂, smoothed by 0.1 eV, has 6 peaks, of which the lowest in energy and the most prominent are 14 at 1.6 eV, 1.4 at 3.1 eV, 0.98 at 3.8 eV and 4.0 at 7.3 eV.", "Light of 589 nm lies above the direct gap, so the index there is the real part of a complex one, which we haven't tested and which can change fast with the wavelength. The mean index rises by 0.7910 from 656 to 486 nm, for an Abbe number of 0.4, which doesn't count, since the crystal absorbs at or near those wavelengths.", "Sunlight (AM1.5G) offers 48.9 mA/cm² above the band gap of 0.99 eV, of which a film 500 nm thick on a mirror, with no reflection at its front, absorbs 35.1 by direct transitions. With only the radiative loss of a perfect absorber with that gap, a film's efficiency would be 22.3%. That is as uncertain as the absorption near the edge.", "The shift exceeds the gap that it corrects, so the strength of the absorption near the edge is uncertain. r²SCAN+rVV10 misplaces the f levels of Ce, so the transitions from or to them are unreliable.", "Spin–orbit coupling, which is left out, narrows the least direct gap by 0.13 eV, and may move the onsets by as much."]}, "run_times": {"this_property": ["HSE06 single point with band energies (15 atoms, 36 k-points, bands at 3 k-points): 4.4 min on 16 vCPUs (Intel Xeon).", "HSE06 single point (15 atoms, 36 k-points): 1.8 min on 16 vCPUs (Intel Xeon).", "r²SCAN+rVV10 single point with independent-particle optics (15 atoms, 100 k-points, 160 bands, k·p interpolation between the k-points): 47 s on 4 vCPUs (AMD EPYC).", "r²SCAN+rVV10 single point with independent-particle optics (15 atoms, 100 k-points, 1 k-point for the optics, 32 empty bands): 38 s on 4 vCPUs (AMD EPYC).", "Together these used 1.7 vCPU-hours."]}}